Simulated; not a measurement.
{"formula": "MoS2", "space_group": "P-6m2", "property": "one free layer's structure and bands, and the energy to peel it off the crystal", "method": {"name": "r²SCAN+rVV10, with HSE06 for the gap that is marked so", "program": "dft", "known_error": "In our tests its exfoliation energies lay within the wide scatter of measurements for three crystals and 35% under the one measurement for a fourth, the gaps of 11 monolayers were on average a fifth narrower than tunnelling spectra give on a substrate (which itself narrows them), and the ionisation energies of three dichalcogenides were within 0.15 eV of the usual values on a substrate, so that with the narrow gaps their affinities came out 0.4 to 0.6 eV too large, while wide-gap BN's ionisation energy was 1.5 eV too small. Those tests were all without HSE06."}, "notes": ["The layer's values leave out spin–orbit coupling.", "The shortest contact between the crystal's layers is S–S.", "The layer was relaxed with about 14 Å of vacuum between its images, keeping its symmetry, and wasn't tested for distortions or unstable vibrations. Its cell is converged to about 0.3% by its stress, with any steps made between relaxations in fixed cells.", "The space group and the ground state are the bulk crystal's, as are the sizes of the errors in the later notes, though their warnings about the method hold for the layer too.", "The remaining notes are on the crystal's structure and ground state.", "The gap in r²SCAN+rVV10 is typically 20 to 30% too narrow, by our tests."], "caution": "Some of these results are doubtful; see the notes after them.", "values": {"exfoliation_energy_meV_per_Å2": 19.9, "exfoliation_energy_meV_per_atom": 58, "exfoliation_energy_from_a_better_stacking_meV_per_Å2": 22.7, "layer_band_gap_eV": 1.77, "layer_gap_is_direct": null, "layer_least_direct_gap_eV": 1.81, "layer_least_direct_gap_at": "K", "layer_band_gap_hse06_eV": 2.15, "layer_ionisation_energy_eV": 6.16, "layer_electron_affinity_eV": 4.4, "layer_magnetic_order": "none", "layer_thickness_between_outermost_nuclei_Å": 3.11, "layer_strain_when_freed_percent": 0.0, "layer_spacing_in_the_crystal_Å": 6.41, "shortest_contact_between_layers_Å": 3.61}, "structure": {"free_layer": {"layer_group_in_its_standard_setting": "p-6m2", "cell": {"a": 3.172, "b": 3.172, "gamma": 120.0}, "columns": ["element", "x", "y", "height_Å"], "atoms": [["Mo", 0.0, 0.0, 0.0], ["S", 0.6667, 0.3333, -1.556], ["S", 0.6667, 0.3333, 1.556]], "relaxed_in": "r²SCAN+rVV10"}, "bulk_crystal": {"cell": {"a": 3.172, "c": 19.241}, "sites": [["Mo", "1a", 0, 0, 0], ["Mo", "2h", "1/3", "2/3", 0.3232], ["S", "2g", 0, 0, 0.2423], ["S", "2g", 0, 0, 0.404], ["S", "2h", "1/3", "2/3", 0.0809]], "relaxed_in": "r²SCAN+rVV10", "starting_structure": "a calculated one from the Alexandria database"}}, "ground_state": {"method": "r²SCAN+rVV10", "program": "dft", "energy_above_hull_meV_per_atom": 8, "magnetic_order": "none"}, "notes_on_the_results": {"notes": ["By an estimate from runs of rigid layers, the crystal would gain 2.8 meV/Å² by sliding its layers to another stacking.", "The layer's gap comes out indirect, with its valence top at Γ and its conduction bottom at K, but by under 0.1 eV, too little for the method to settle.", "In HSE06, by the DFT code, at the same positions and without spin–orbit coupling, the layer's gap is 2.15 eV, direct or nearly so. The crystal's gap in HSE06 is 1.54 eV.", "The remaining notes are on the crystal's structure and ground state.", "The crystal lies 8 meV per atom above another structure of this formula, a measured one (COD 1531960) in space group P6_3/mmc."]}, "run_times": {"this_property": ["r²SCAN+rVV10 single point, 22 runs: from 5 s (3 atoms, 49 k-points, cell with vacuum) to 16 s (9 atoms, 98 k-points) on 4 vCPUs (AMD EPYC), summing to 4.3 min.", "r²SCAN+rVV10 relaxation in a fixed cell, 4 runs (3 atoms, 49 k-points, cell with vacuum): from 6 s (2 steps) to 8 s (4 steps) on 4 vCPUs (AMD EPYC), summing to 28 s.", "r²SCAN+rVV10 single point with band energies, 2 runs (3 atoms, 49 k-points, cell with vacuum): 7 s (bands at 15 k-points) and 13 s (bands at 67 k-points) on 4 vCPUs (AMD EPYC).", "HSE06 single point with band energies, 2 runs: 15 s (3 atoms, 98 k-points, bands at 4 k-points, cell with vacuum) and 29 s (9 atoms, 162 k-points, bands at 2 k-points) on 16 vCPUs (AMD EPYC).", "Together these used 32 vCPU-minutes."]}}